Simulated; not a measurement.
{"formula": "TmNi4Au", "space_group": "F-43m", "property": "magnetic ordering temperature, exchange couplings and magnons", "method": {"name": "r²SCAN linear response, with a classical Monte Carlo", "program": "Our DFT code and UppASD 6.0.2"}, "notes": ["The spins are turned slightly, with all the electrons free to relax, and the energy is mapped on E = −Σ J e·e over pairs of unit vectors, so a positive J favours parallel spins.", "The Curie–Weiss temperature is much rougher than an ordering temperature, and can have the wrong sign where couplings compete.", "A coupling's neighbours are the number of such pairs that an atom of its first site has, on average.", "The values leave out spin–orbit coupling.", "The remaining notes are on the crystal's structure and ground state.", "Tm is calculated as trivalent, with its 4f electrons held in the core, so their moment and levels are left out. Its PAW file is pslibrary's, regenerated with an added f projector that was set by agreement with VASP.", "The ground state's values with spin–orbit coupling are our DFT code's without it, plus the changes that VASP finds in r²SCAN, since our DFT code can't add it with our PAW files that hold 4f electrons in the core."], "caution": "Some of these results are doubtful; see the notes after them.", "structure": {"cell": {"a": 6.867}, "sites": [["Tm", "4a", 0, 0, 0], ["Ni", "16e", 0.6242, 0.6242, 0.6242], ["Au", "4c", 0.25, 0.25, 0.25]], "relaxed_in": "r²SCAN", "starting_structure": "a calculated one from the Materials Project"}, "values": {"curie_temperature_without_4f_moments_K": null, "mean_field_temperature_without_4f_moments_K": 207, "curie_weiss_temperature_without_4f_moments_K": 207, "model_keeps_the_order": true, "magnon_bandwidth_meV": 510, "mean_spins_with_what_they_induce_μB": {"Ni": 0.33}, "chief_couplings": [{"pair": "Ni–Ni", "distance_Å": 2.41, "neighbours": 3, "J_meV": 9.9}, {"pair": "Ni–Ni", "distance_Å": 2.44, "neighbours": 3, "J_meV": 7.3}, {"pair": "Ni–Ni", "distance_Å": 4.2, "neighbours": 12, "J_meV": 1.1}, {"pair": "Ni–Ni", "distance_Å": 4.86, "neighbours": 6, "J_meV": -1.4}, {"pair": "Ni–Ni", "distance_Å": 4.86, "neighbours": 6, "J_meV": 0.1}, {"pair": "Ni–Ni", "distance_Å": 6.41, "neighbours": 12, "J_meV": 0.26}, {"pair": "Ni–Ni", "distance_Å": 7.28, "neighbours": 18, "J_meV": {"from": -1.1, "to": 0.4}}]}, "ground_state": {"method": "r²SCAN", "program": "our DFT code", "energy_above_hull_meV_per_atom": 7, "magnetic_order_without_4f_moments": "ferromagnetic"}, "notes_on_the_results": {"notes": ["In this calculation it is a metal. The moment on Tm (0.10 μB) counts as induced, and not as a spin. Induced moments are by Hirshfeld's partitioning. The 4f spins of Tm are left out, since those electrons are held in the core. So these results are for the other spins alone. In the real crystal the 4f spins couple to those, which can change the order, its temperature and its magnons, most where the other spins' own couplings are weak.", "All of one atom's couplings add up to: Ni +53.5 meV. The model fades them out between 12 and 24 Å, and each sum is of the faded ones, though the chief couplings are given whole.", "This order isn't quite stable in the model, but cooling it in UppASD finds nothing that is lower by a thousandth of its energy.", "In a classical Monte Carlo (UppASD) it orders at 111 K, against 207 K in mean field. In two directions or three the order has next to no stiffness against a slow twist, since its couplings are weak there, or cancel. The Monte Carlo's figure then rests on what little holds the order together, and on the shape of the sample that was simulated, so it isn't given as a value. Whether and where the real crystal orders would also depend on quantum fluctuations and on the anisotropy, which is left out.", "The magnons are from linear spin-wave theory without anisotropy, and the long waves depend too much on distant couplings to be settled. The higher magnons would be broadened by the electrons' spin flips. The model holds these small moments at a fixed size, so its magnons may be far off.", "The response is on a k-mesh of 1,000 points, with a smearing of 0.1 eV.", "A metal's distant couplings converge slowly. In our test on 142 metals of up to 16 atoms, by the force theorem, a k-mesh 1.5 times as fine, with the couplings faded out by 36 Å, changed the mean-field temperature by a median 1%. It changed those stiffnesses and magnon speeds that we would give as values by a median 3%, and one in ten by over 14%, and it reversed the order's stability against small turns in 9 of the metals.", "The remaining notes are on the crystal's structure and ground state.", "DFT often gives a metal weak moments, outside its 4f shells, that the real one lacks, so this one's may not be real."]}, "run_times": {"this_property": ["Our DFT code, r²SCAN single point (6 atoms, 6×6×6 k-mesh, spin-polarised, light settings): 7 s on 4 vCPUs (AMD EPYC).", "Our DFT code, r²SCAN single point with exchange couplings (6 atoms, 10×10×10 k-mesh, spin-polarised): 4.1 min on 8 vCPUs (Intel Xeon).", "UppASD, classical Heisenberg Monte Carlo temperature scan with the model's ground state and spin waves (4 spins and 5,720 couplings per cell, supercells of some thousands of spins): 14 min on 4 vCPUs (AMD EPYC).", "Together these used 89 vCPU-minutes."]}}